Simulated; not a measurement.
{"formula": "Rb2B4O7", "space_group": "P-1", "property": "band gap under pressure", "method": {"name": "r²SCAN, from cells of slightly less and more volume with the shape and atoms relaxed, at 0 K", "program": "dft", "known_error": "In our tests of r²SCAN on nine mostly stiff crystals without moments, the gap's dE/d ln V was on average 1.0 eV from the measured one and its dE/dP 7 meV per GPa, though a soft crystal's error per GPa can be many times that."}, "notes": ["The remaining notes are on the crystal's structure and ground state.", "The gap in r²SCAN is typically 20 to 30% too narrow, by our tests."], "structure": {"cell": {"a": 6.656, "b": 9.861, "c": 10.642, "alpha": 89.27, "beta": 76.62, "gamma": 78.69}, "sites": [["Rb", "2i", 0.1383, 0.124, 0.0501], ["Rb", "2i", 0.1682, 0.5201, 0.125], ["Rb", "2i", 0.259, 0.6205, 0.5079], ["Rb", "2i", 0.2624, 0.9906, 0.406], ["B", "2i", 0.0624, 0.1616, 0.7403], ["B", "2i", 0.1978, 0.2906, 0.5521], ["B", "2i", 0.2967, 0.9136, 0.7351], ["B", "2i", 0.3361, 0.3104, 0.7495], ["B", "2i", 0.3528, 0.793, 0.1474], ["B", "2i", 0.3709, 0.5588, 0.8025], ["B", "2i", 0.4052, 0.2919, 0.3202], ["B", "2i", 0.4318, 0.7743, 0.8987], ["O", "2i", 0.0328, 0.2346, 0.6203], ["O", "2i", 0.1401, 0.8441, 0.1687], ["O", "2i", 0.1644, 0.0165, 0.6902], ["O", "2i", 0.1865, 0.2268, 0.8054], ["O", "2i", 0.2101, 0.3064, 0.4218], ["O", "2i", 0.2756, 0.4471, 0.8214], ["O", "2i", 0.2973, 0.9017, 0.8632], ["O", "2i", 0.3152, 0.6579, 0.9004], ["O", "2i", 0.3375, 0.333, 0.6102], ["O", "2i", 0.3689, 0.2547, 0.1982], ["O", "2i", 0.43, 0.8191, 0.643], ["O", "2i", 0.4417, 0.7522, 0.2494], ["O", "2i", 0.4764, 0.7875, 0.0247], ["O", "2i", 0.4827, 0.4255, 0.3087]], "relaxed_in": "r²SCAN", "starting_structure": "a calculated one from the Materials Project"}, "values": {"gap_slope_with_pressure_meV_per_GPa": 116, "gap_slope_with_log_volume_eV": -5.57, "least_direct_gap_slope_with_log_volume_eV": -5.62, "hydrostatic_bulk_modulus_GPa": 47.8}, "ground_state": {"method": "r²SCAN", "program": "dft", "energy_above_hull_meV_per_atom": 0, "band_gap_eV": 5.28, "magnetic_order": "none"}, "notes_on_the_results": {"notes": ["With 2% less and more volume (steps of 0.02 in ln V), and the shape and atoms relaxed, the pressure changes by +1.00 and −0.92 GPa, which is a bulk modulus of 47.8 GPa. Each 1% of volume changes a by 0.27%, b by 0.47% and c by 0.27%, and the angles too.", "The r²SCAN gap changes by +111 meV when squeezed and by −112 meV when stretched, so dE/d ln V is −5.57 eV and dE/dP is 116.5 meV per GPa.", "The least direct gap changes by +111 meV when squeezed and by −113 meV when stretched, so its dE/d ln V is −5.62 eV and its dE/dP is 117.5 meV per GPa."]}, "run_times": {"this_property": ["r²SCAN relaxation in a fixed cell, 11 runs (52 atoms, 72 k-points): from 42 s (4 steps) to 2.4 min (6 steps) on 16 vCPUs (AMD EPYC), summing to 18 min.", "r²SCAN single point with band energies, 3 runs (52 atoms, 18 k-points, bands at 36 k-points): 29 to 34 s each on 16 vCPUs (AMD EPYC), summing to 92 s.", "Together these used 5.2 vCPU-hours."]}}